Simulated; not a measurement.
{"formula": "LiPa2Br11", "space_group": "Ibam", "property": "orbital make-up of the electronic states", "method": {"name": "r²SCAN+rVV10, with Löwdin's projections of the states", "program": "our DFT code", "known_error": "In our tests on 61 crystals, our DFT code and VASP agreed within 0.05 eV on a centre and 1 point on a share nine times in ten, but another choice of orbitals often changes a share by 10 to 60% of itself, and typically moves a centre by 0.1 eV, or by 0.3 for an early metal's d and 0.7 for a metal's p."}, "notes": ["Our DFT code projects the states on free atoms' orbitals, made orthogonal by Löwdin's method, and our own script averages over energy, so counts and shares are approximate.", "A shell's centre is the mean energy of the middle 80% of its filled states, over all its element's atoms, and its marks are the means around their 10% and 90% points. Its count includes its share of the bonds, so a formally empty shell has one too.", "Energies are from the valence-band top, and states are counted down to −12 eV, or −17 for Pa 6d and Br 4p. A shell may have gaps between its marks, so its centre is a mean and needn't be a level. Weight in a distant band can pull a mark far out, and the centre too.", "In reality the 5f states of Pa are much changed by spin–orbit coupling and by correlation, which are left out, so their figures are only a rough guide.", "The shares of the highest filled and the lowest empty state are means over any states that are degenerate with them. Those within 0.3 eV can differ, since a flatter band nearby can outweigh that state.", "The rest of the states lies in shells that aren't named, such as most elements' outer s, or in no orbital, as between the atoms. Most metals' empty p shells aren't projected on, so their neighbours' counts and shares take in part of that weight.", "The d shell of Pa is wide enough to take in part of the neighbours' states, so its weight in the filled states can be too high.", "These states are calculated without spin–orbit coupling, which would split Br 4p.", "The remaining notes are on the crystal's structure and ground state.", "Few compounds of Pa have been made, so a missing competing phase is likelier than usual.", "Where empty 5f levels set the gap, that in r²SCAN+rVV10 can be far narrower than a hybrid functional's, and we haven't tested it against measurement.", "With spin–orbit coupling a gap in r²SCAN+rVV10 is usually too narrow, so it needn't be nearer the real one than the gap without."], "caution": "The crystal's structure or ground state is in some doubt; see the notes after the results.", "values": {"filled_shells": {"Pa 6d": {"electrons_per_atom": 2.6, "centre_eV": null, "lower_mark_eV": null, "upper_mark_eV": -1.4}, "Pa 5f": {"electrons_per_atom": 1.6, "centre_eV": -1.16, "lower_mark_eV": -1.9, "upper_mark_eV": -0.5}, "Br 4p": {"electrons_per_atom": 5.2, "centre_eV": -1.5, "lower_mark_eV": -2.8, "upper_mark_eV": -0.4}}, "shares_within_0.3_eV_of_the_valence_band_top_percent": {"Br 4p": 97, "Pa 5f": 2}, "shares_within_0.3_eV_of_the_conduction_band_bottom_percent": {"Pa 5f": 93, "Br 4p": 6, "Pa 6d": 1, "the rest": 1}, "shares_of_the_highest_filled_state_percent": {"Br 4p": 98, "Pa 5f": 2}, "shares_of_the_lowest_empty_state_percent": {"Pa 5f": 99}}, "structure": {"cell": {"a": 11.024, "b": 14.452, "c": 13.801}, "sites": [["Li", "4a", 0, 0, 0.25], ["Pa", "8j", 0.2368, 0.419, 0], ["Br", "4d", 0.5, 0, 0], ["Br", "8j", 0.0586, 0.8253, 0], ["Br", "16k", 0.1548, 0.3162, 0.1459], ["Br", "16k", 0.1817, 0.0464, 0.1314]], "relaxed_in": "r²SCAN+rVV10", "starting_structure": "a calculated one from the Alexandria database"}, "ground_state": {"method": "r²SCAN+rVV10", "program": "our DFT code", "energy_above_hull_meV_per_atom": 80, "magnetic_order": "none"}, "notes_on_the_results": {"notes": ["Part of Pa 6d lies far down, among the s bands, which pull its lower mark down to −13.8 eV, and can pull its centre too, which comes out at −3.98 eV, so neither is given as a value.", "The remaining notes are on the crystal's structure and ground state.", "The crystal's relaxation moved far from the starting structure."]}, "run_times": {"this_property": ["Our DFT code, r²SCAN+rVV10 single point with density of states (28 atoms, 3×3×3 k-mesh, 7×7×7 k-mesh for the density of states): 2.4 min on 16 vCPUs (Intel Xeon)."]}}